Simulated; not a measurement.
{"formula": "Ba5CaMg4", "space_group": "P4/mmm", "property": "plasma frequency and Fermi velocity", "method": {"name": "r²SCAN", "program": "The DFT code and BoltzTraP2 26.3.1", "known_error": "In our tests on 28 metals, its plasma frequencies missed the measured ones by 13% in the median and were mostly too high, most of all in the magnets Fe and FeSn, at 1.7 and 2.6 times the measured."}, "notes": ["BoltzTraP2 interpolated the bands from 144 irreducible k-points. The sums over the Fermi surface are at 300 K, without spin–orbit coupling. The plasma frequency is Drude's, unscreened. All electrons are taken to have one mean free path λ, which isn't calculated. Correlations that make electrons heavier are left out."], "values": {"plasma_frequency_eV": 2.87, "rms_fermi_velocity_1e5_m_per_s": 4.09, "resistivity_times_mean_free_path_1e-16_ohm_m2": 25.4, "lowest_plasma_frequency_eV": 2.13, "highest_plasma_frequency_eV": 3.18, "resistivity_times_mean_free_path_along_best_axis_1e-16_ohm_m2": 20.4, "resistivity_times_mean_free_path_along_worst_axis_1e-16_ohm_m2": 49.0}, "structure": {"cell": {"a": 4.362, "c": 23.426}, "sites": [["Ba", "1a", 0, 0, 0], ["Ba", "2g", 0, 0, 0.189], ["Ba", "2g", 0, 0, 0.3752], ["Ca", "1d", 0.5, 0.5, 0.5], ["Mg", "2h", 0.5, 0.5, 0.0935], ["Mg", "2h", 0.5, 0.5, 0.2837]], "relaxed_in": "r²SCAN", "starting_structure": "a calculated one from the Alexandria database"}, "ground_state": {"method": "r²SCAN", "program": "dft", "energy_above_hull_meV_per_atom": 31, "magnetic_order": "none"}, "notes_on_the_results": {"notes": ["The plasma frequency is 3.18 eV in the ab plane and 2.13 along c, with a root mean square of 2.87. On their own k-mesh, these sums have 0.84 states per eV and atom at the Fermi level.", "The resistivity times λ is 20.4 × 10⁻¹⁶ Ω m² in the ab plane and 49.0 along c, with a harmonic mean of 25.4."]}, "run_times": {"this_property": ["r²SCAN single point with band energies (10 atoms, 98 k-points, bands at 30 k-points): 16 s on 4 vCPUs (AMD EPYC).", "r²SCAN single point with band energies, 4 runs (10 atoms, 98 k-points): from 12 s (bands at 63 k-points) to 29 s (bands at 320 k-points) on 16 vCPUs (AMD EPYC), summing to 87 s.", "BoltzTraP2, band interpolation and Boltzmann transport, 3 runs (10 atoms): from 3 s (9 bands, 63 irreducible k-points) to 4 s (10 bands, 30 irreducible k-points) on 4 vCPUs (AMD EPYC), summing to 10 s.", "Together these used 25 vCPU-minutes."]}}